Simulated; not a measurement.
{"formula": "IrTaO4", "space_group": "I4_1md", "property": "Raman spectrum", "method": {"name": "harmonic modes at Γ, from force constants, Born charges and Raman tensors by perturbation theory in r²SCAN, with Placzek's formula for a powder's areas at 532 nm and 300 K, off resonance", "program": "The DFT code, with our own scripts for the modes, their symmetries and their areas", "known_error": "In our tests on 40 insulators, half of 110 measured Raman lines were met within 1.4%, and nine in ten within 7%; the line of largest area was the one that is measured strongest in 8 of 10 crystals (whose spectra we took from memory), and no efficiency was set against a measured one."}, "notes": ["Strongest means of largest area. Widths aren't calculated, and a narrow line may stand taller.", "Only a few kinds of bond are examined in naming a mode's motion, so it may also stretch others.", "Polar modes are given at their transverse frequencies, with only the Raman area that is scattered within about 15 cm⁻¹ of those. Their longitudinal and oblique waves scatter at other frequencies, and are left out of the lines, the total and the shares.", "Stability away from Γ wasn't calculated.", "The values leave out spin–orbit coupling.", "The remaining notes are on the crystal's structure and ground state.", "In our tests on compounds of Rh, Ir, Pd, Pt or Au with oxygen or a halogen, the gap in r²SCAN was typically 30 to 50% narrower than HSE06's, which may itself be too wide.", "With spin–orbit coupling a gap in r²SCAN is usually too narrow, so it needn't be nearer the real one than the gap without."], "caution": "Some of these results are doubtful; see the notes after them.", "structure": {"cell": {"a": 6.756, "c": 5.97}, "sites": [["Ir", "4a", 0, 0, 0], ["Ta", "4a", 0, 0, 0.4809], ["O", "8b", 0, 0.1978, 0.7387], ["O", "8b", 0, 0.2054, 0.2591]], "relaxed_in": "r²SCAN", "starting_structure": "a calculated one from the Alexandria database"}, "values": {"lines_allowed_by_symmetry": 22, "strongest_line_cm-1": 835, "strongest_line_percent_of_area": 55, "strongest_line_efficiency_1e-9_per_cm_per_sr": 7200, "total_efficiency_1e-9_per_cm_per_sr": 13000, "lines": [{"frequency_cm-1": 116, "symmetry": "E", "area_percent_of_strongest": 7, "kinetic_energy_and_motion": "Ir 45%, Ta 43%"}, {"frequency_cm-1": 125, "symmetry": "B2", "area_percent_of_strongest": 2, "kinetic_energy_and_motion": "O 100%"}, {"frequency_cm-1": 141, "symmetry": "B1", "area_percent_of_strongest": "<1", "kinetic_energy_and_motion": "Ta 89%"}, {"frequency_cm-1": 158, "symmetry": "E", "area_percent_of_strongest": 5, "kinetic_energy_and_motion": "Ta 66%, Ir 24%"}, {"frequency_cm-1": 169, "symmetry": "B1", "area_percent_of_strongest": 1, "kinetic_energy_and_motion": "Ir 86%"}, {"frequency_cm-1": 188, "symmetry": "A1", "area_percent_of_strongest": 5, "kinetic_energy_and_motion": "Ta 53%, Ir 41%"}, {"frequency_cm-1": 243, "symmetry": "E", "area_percent_of_strongest": "<1", "kinetic_energy_and_motion": "Ir 64%, Ta 32%"}, {"frequency_cm-1": 256, "symmetry": "E", "area_percent_of_strongest": 8, "kinetic_energy_and_motion": "O 86%"}, {"frequency_cm-1": 292, "symmetry": "B2", "area_percent_of_strongest": "<1", "kinetic_energy_and_motion": "O 100%"}, {"frequency_cm-1": 343, "symmetry": "E", "area_percent_of_strongest": 1, "kinetic_energy_and_motion": "O 87%"}, {"frequency_cm-1": 449, "symmetry": "A1", "area_percent_of_strongest": 5, "kinetic_energy_and_motion": "O 93%; stretches Ta–O"}, {"frequency_cm-1": 488, "symmetry": "E", "area_percent_of_strongest": "<1", "kinetic_energy_and_motion": "O 96%; stretches Ir–O"}, {"frequency_cm-1": 506, "symmetry": "B1", "area_percent_of_strongest": 2, "kinetic_energy_and_motion": "O 95%; stretches Ir–O"}, {"frequency_cm-1": 509, "symmetry": "E", "area_percent_of_strongest": 2, "kinetic_energy_and_motion": "O 99%; stretches Ta–O"}, {"frequency_cm-1": 546, "symmetry": "A1", "area_percent_of_strongest": "<1", "kinetic_energy_and_motion": "O 89%; stretches Ir–O"}, {"frequency_cm-1": 564, "symmetry": "E", "area_percent_of_strongest": 3, "kinetic_energy_and_motion": "O 98%; stretches Ir–O and Ta–O"}, {"frequency_cm-1": 586, "symmetry": "B1", "area_percent_of_strongest": 10, "kinetic_energy_and_motion": "O 100%; stretches Ir–O"}, {"frequency_cm-1": 640, "symmetry": "A1", "area_percent_of_strongest": 3, "kinetic_energy_and_motion": "O 100%; stretches Ir–O"}, {"frequency_cm-1": 710, "symmetry": "B1", "area_percent_of_strongest": 4, "kinetic_energy_and_motion": "O 97%; stretches Ta–O"}, {"frequency_cm-1": 760, "symmetry": "E", "area_percent_of_strongest": "<1", "kinetic_energy_and_motion": "O 95%; stretches Ir–O and Ta–O"}, {"frequency_cm-1": 835, "symmetry": "A1", "area_percent_of_strongest": 100, "kinetic_energy_and_motion": "O 98%; stretches Ta–O and Ir–O"}, {"frequency_cm-1": 842, "symmetry": "B1", "area_percent_of_strongest": 21, "kinetic_energy_and_motion": "O 99%; stretches Ta–O and Ir–O"}], "optical_modes_by_where_symmetry_allows_them": {"Raman": "6B1 + 2B2", "Raman and infrared": "5A1 + 9E", "neither Raman nor infrared": "2A2"}, "mean_electronic_permittivity": 7.79}, "ground_state": {"method": "r²SCAN", "program": "dft", "energy_above_hull_meV_per_atom": 95, "magnetic_order": "none"}, "notes_on_the_results": {"notes": ["In the vibration at 835 cm⁻¹, with the largest move of an atom taken as 0.1 Å, the first-order changes of length include 0.00 to +0.10 Å for Ta–O (1.92 to 2.04 Å long, and changing most at 1.92) and −0.09 to +0.03 Å for Ir–O (1.99 to 2.08 Å long, and changing most at 1.99).", "For the three strongest lines, the sites with at least 15% of the kinetic energy are: O2 (97%) in the A1 line at 835 cm⁻¹; O2 (87%) in the B1 line at 842 cm⁻¹; O2 (58%) and O1 (41%) in the B1 line at 586 cm⁻¹. An element's sites are numbered in the structure's order.", "With a least direct gap of only 1.41 eV in r²SCAN, the Raman strengths are rough, and in our test a gap of 1.2 eV gave ZnO the wrong strongest line. They grow fast as a gap narrows, so any error in the gap shows in them, and a laser of 2.33 eV that is near the real gap, or above it, gives other strengths, by resonance."]}, "run_times": {"this_property": ["r²SCAN DFPT Γ-point phonons, permittivity and Born charges with their ground state (12 atoms, 192 k-points, further k-points of its own for the field's response): 47 s on 16 vCPUs (AMD EPYC).", "r²SCAN DFPT Raman tensors and χ⁽²⁾ with their ground state (12 atoms, 4×4×4 k-mesh, 5×5×5 k-mesh for the density and further k-points of its own for the field's response): 90 s on 16 vCPUs (AMD EPYC).", "Together these used 37 vCPU-minutes."]}}